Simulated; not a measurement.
{"formula": "Dy3Si2O6Cl5", "space_group": "C2/m", "property": "dielectric response", "method": {"name": "r²SCAN perturbation theory, at 0 K", "program": "our DFT code", "known_error": "In our tests against measurements, in r²SCAN, electronic permittivities of main-group and closed-shell compounds were typically 4% too high (65 crystals); in oxides with 4f in the core, three electronic ones were within 7%."}, "notes": ["The indices and the reflectance, at normal incidence, hold well below the gap and above the vibrations, and the polarisability is by Clausius and Mossotti's relation. A single permittivity is a mean over directions, and the single index and the reflectance follow from the mean electronic permittivity. The principal indices are listed lowest first, and the birefringence is their spread.", "Tensors have x along a and y in the plane of a and b, and a Born tensor is that of the atom at its site's listed position, with a row for each direction of the field. An element's sites are numbered in the structure's order.", "The listed frequencies are harmonic, at Γ and transverse, with each degenerate set given once, and a negative one is imaginary. Stability away from Γ wasn't calculated.", "The remaining notes are on the crystal's structure and ground state.", "Dy is calculated as trivalent, with its 4f electrons held in the core, so their moment and levels are left out. Its PAW file is pslibrary's, regenerated with an added f projector that was set by agreement with VASP.", "The gap in r²SCAN is usually too narrow, but the 4f levels that are left out, above all Pr's and Tb's, can really lie inside a wide gap, and make the real one narrower still."], "caution": "Some of these results are doubtful; see the notes after them.", "values": {"static_permittivity": null, "electronic_permittivity": 3.03, "ionic_permittivity": null, "refractive_index": 1.74, "principal_refractive_indices": [1.718, 1.736, 1.77], "birefringence": 0.052, "reflectance_below_the_gap": 0.073, "electronic_polarisability_Å3_per_formula_unit": 29.8, "static_permittivity_tensor": null, "electronic_permittivity_tensor": [[2.95, 0, 0], [0, 3.13, 0], [0, 0, 3.02]], "born_charges_e": [{"site": "Dy1", "mean": 3.97, "tensor": [[3.41, 0.45, -0.01], [0.07, 4.11, -0.01], [-0.01, 0, 4.4]]}, {"site": "Dy2", "mean": 3.92, "tensor": [[3.68, 0.21, 0.01], [-0.11, 4.02, -0.09], [0.01, 0.01, 4.06]]}, {"site": "Si", "mean": 3.46, "tensor": [[3.68, -0.01, 0], [0.02, 3.29, -0.09], [0, 0.29, 3.4]]}, {"site": "O1", "mean": -2.03, "tensor": [[-1.78, 0, 0], [0, -1.19, 0], [0, 0, -3.13]]}, {"site": "O2", "mean": -1.8, "tensor": [[-1.22, 0, 0], [0, -2.93, 0], [0, 0, -1.24]]}, {"site": "O3", "mean": -2.12, "tensor": [[-2.43, -0.57, 0.24], [-0.49, -1.35, 0.1], [0.24, 0.15, -2.56]]}, {"site": "O4", "mean": -2.12, "tensor": [[-2.42, -0.58, -0.23], [-0.51, -1.38, -0.13], [-0.23, -0.17, -2.57]]}, {"site": "Cl1", "mean": -1.3, "tensor": [[-0.6, 0, 0.01], [0, -2.72, 0], [0.02, 0, -0.58]]}, {"site": "Cl2", "mean": -1.25, "tensor": [[-0.67, 0, -0.01], [0, -2.55, 0], [0, 0, -0.55]]}, {"site": "Cl3", "mean": -1.31, "tensor": [[-0.59, 0, -0.03], [0, -2.76, 0], [-0.04, 0, -0.57]]}, {"site": "Cl4", "mean": -1.28, "tensor": [[-1.79, -0.01, 0], [0.02, -0.56, -0.04], [0, -0.08, -1.49]]}], "infrared_active_frequencies_cm-1": [-113, 45, 49, 66, 71, 73, 76, 89, 90, 96, 98, 110, 116, 127, 139, 146, 155, 156, 160, 169, 173, 197, 199, 215, 217, 227, 235, 240, 248, 248, 279, 287, 383, 389, 412, 421, 481, 481, 502, 535, 625, 725, 910, 959, 969, 1020, 1107, 1140], "permittivity_that_each_adds": null, "other_optical_frequencies_cm-1": [39, 49, 54, 64, 79, 81, 83, 94, 97, 111, 116, 123, 135, 146, 155, 168, 181, 183, 198, 220, 223, 242, 244, 248, 253, 263, 265, 291, 297, 405, 416, 417, 428, 490, 490, 527, 561, 601, 810, 872, 971, 1008, 1035, 1069, 1118], "highest_polar_longitudinal_frequency_cm-1": 1160}, "structure": {"cell": {"a": 10.559, "b": 10.37, "c": 11.607, "beta": 103.25}, "sites": [["Dy", "4e", 0.25, 0.25, 0], ["Dy", "8j", 0.167, 0.2487, 0.6696], ["Si", "8j", 0.0364, 0.1455, 0.1446], ["O", "4g", 0, 0.1409, 0], ["O", "4i", 0.0483, 0, 0.1955], ["O", "8j", 0.0876, 0.2197, 0.8281], ["O", "8j", 0.1747, 0.2185, 0.1718], ["Cl", "4i", 0.2209, 0, 0.6651], ["Cl", "4i", 0.3126, 0, 0.0028], ["Cl", "4i", 0.3767, 0, 0.3578], ["Cl", "8j", 0.1054, 0.2207, 0.4201]], "relaxed_in": "r²SCAN", "starting_structure": "a calculated one from the Materials Project"}, "ground_state": {"method": "r²SCAN", "program": "our DFT code", "energy_above_hull_meV_per_atom": 0, "magnetic_order_without_4f_moments": "none"}, "notes_on_the_results": {"notes": ["The static permittivity is too unsure to count as a result. A vibration at Γ is imaginary, at 113i cm⁻¹, so in r²SCAN the crystal would distort, unless zero-point motion or heat holds it. The ions' response holds only at a minimum. Moving the atoms along the vibration at 113i cm⁻¹ would lower the space group to Cm. From the electrons and the real vibrations alone, the static permittivity would be 8.55 along b, and from 8.00 to 9.37 in the plane of a and c, with a mean of 8.64. That leaves out a polar vibration that came out imaginary or at zero, so a real crystal's value may be far higher for a field along that vibration's dipole.", "The lowest optical vibration's kinetic energy is 49% Dy and 48% O, and the highest one's 84% O and 15% Si.", "By site, the lowest vibration's kinetic energy is 45% Dy1 and 37% O1.", "The structure's symmetry forbids piezoelectricity."]}, "run_times": {"this_property": ["Our DFT code, r²SCAN DFPT Γ-point phonons, permittivity and Born charges with their ground state (32 atoms, 18 k-points, 4×4×4 k-mesh for the field's response in a reduced basis): 20 min on 16 vCPUs (Intel Xeon)."]}}